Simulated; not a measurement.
{"formula": "C13H14N6O3", "space_group": "P-1", "property": "electric field gradients and quadrupole couplings", "method": {"name": "r²SCAN+rVV10", "program": "dft", "known_error": "In our tests on 74 crystals, 83 quadrupole couplings of various elements lay typically 10% from the measured ones, and within 25% four times in five, though small ones can be far off."}, "notes": ["The gradients are for atoms at rest. Vzz is the tensor's principal value of largest size. A coupling is the size of eQVzz/h, for the isotope's tabulated quadrupole moment Q (Stone, IAEA, INDC(NDS)-0833, 2021). A site's number counts its element's sites in the structure's order.", "Our tests had no ²H, and no ¹⁴N in a molecule. Where water or a CH₃, NH₃ or NH₄ group turns, a measured coupling is an average, and can be far smaller.", "The remaining notes are on the crystal's structure and ground state.", "In a crystal of molecules, the gap in r²SCAN+rVV10 was typically 35 to 45% narrower than by G₀W₀ in our tests."], "caution": "Some of these results are doubtful; see the notes after them.", "structure": {"cell": {"a": 8.251, "b": 9.223, "c": 10.498, "alpha": 104.24, "beta": 91.92, "gamma": 110.88}, "sites": [["C", "2i", 0.0038, 0.2417, 0.4032], ["C", "2i", 0.1765, 0.217, 0.3734], ["C", "2i", 0.2001, 0.4918, 0.264], ["C", "2i", 0.2119, 0.6213, 0.2154], ["C", "2i", 0.2103, 0.2144, 0.2273], ["C", "2i", 0.2228, 0.357, 0.1828], ["C", "2i", 0.2457, 0.6182, 0.0861], ["C", "2i", 0.2577, 0.3551, 0.0528], ["C", "2i", 0.2692, 0.485, 0.0048], ["C", "2i", 0.2812, 0.6831, 0.7223], ["C", "2i", 0.2961, 0.8485, 0.7127], ["C", "2i", 0.3815, 0.9786, 0.8413], ["C", "2i", 0.3863, 0.8946, 0.5972], ["H", "2i", 0.1749, 0.499, 0.3655], ["H", "2i", 0.1948, 0.7247, 0.2794], ["H", "2i", 0.2091, 0.6534, 0.8037], ["H", "2i", 0.2143, 0.5895, 0.6309], ["H", "2i", 0.2533, 0.7199, 0.0489], ["H", "2i", 0.2739, 0.2499, 0.9906], ["H", "2i", 0.2953, 0.4813, 0.904], ["H", "2i", 0.305, 0.955, 0.9219], ["H", "2i", 0.3368, 0.7978, 0.5053], ["H", "2i", 0.3706, 1.0024, 0.583], ["H", "2i", 0.3937, 0.0967, 0.8303], ["H", "2i", 0.4125, 0.6841, 0.7418], ["H", "2i", 0.5121, 0.9812, 0.8662], ["H", "2i", 0.526, 0.9227, 0.621], ["O", "2i", 0.0132, 0.6765, 0.4931], ["O", "2i", 0.1141, 0.8477, 0.7012], ["O", "2i", 0.2261, 0.0954, 0.1575], ["N", "2i", 0.0485, 0.1772, 0.7426], ["N", "2i", 0.0486, 0.9418, 0.3214], ["N", "2i", 0.1582, 0.0625, 0.4004], ["N", "2i", 0.3297, 0.3439, 0.4557], ["N", "2i", 0.352, 0.3412, 0.5719], ["N", "2i", 0.3943, 0.3538, 0.6788]], "relaxed_in": "r²SCAN+rVV10", "starting_structure": "a measured one from the Crystallography Open Database"}, "values": {"sites": {"C1": {"Vzz_1e21_V_per_m2": 3.14, "asymmetry": 0.87}, "C2": {"Vzz_1e21_V_per_m2": -2.64, "asymmetry": 0.89}, "C3": {"Vzz_1e21_V_per_m2": 3.31, "asymmetry": 0.15}, "C4": {"Vzz_1e21_V_per_m2": 3.02, "asymmetry": 0.06}, "C5": {"Vzz_1e21_V_per_m2": 4.47, "asymmetry": 0.26}, "C6": {"Vzz_1e21_V_per_m2": 1.99, "asymmetry": 0.75}, "C7": {"Vzz_1e21_V_per_m2": 3.55, "asymmetry": 0.13}, "C8": {"Vzz_1e21_V_per_m2": 3.52, "asymmetry": 0.14}, "C9": {"Vzz_1e21_V_per_m2": 3.21, "asymmetry": 0.0}, "C10": {"Vzz_1e21_V_per_m2": 0.83, "asymmetry": 0.51}, "C11": {"Vzz_1e21_V_per_m2": 5.67, "asymmetry": 0.03}, "C12": {"Vzz_1e21_V_per_m2": 0.83, "asymmetry": 0.17}, "C13": {"Vzz_1e21_V_per_m2": 0.83, "asymmetry": 0.18}, "H1": {"Vzz_1e21_V_per_m2": 2.84, "asymmetry": 0.08, "isotope": "2H", "quadrupole_coupling_size_MHz": 0.196, "highest_NQR_line_MHz": 0.151}, "H2": {"Vzz_1e21_V_per_m2": 2.96, "asymmetry": 0.06, "isotope": "2H", "quadrupole_coupling_size_MHz": 0.204, "highest_NQR_line_MHz": 0.156}, "H3": {"Vzz_1e21_V_per_m2": 2.8, "asymmetry": 0.03, "isotope": "2H", "quadrupole_coupling_size_MHz": 0.193, "highest_NQR_line_MHz": 0.147}, "H4": {"Vzz_1e21_V_per_m2": 2.75, "asymmetry": 0.03, "isotope": "2H", "quadrupole_coupling_size_MHz": 0.19, "highest_NQR_line_MHz": 0.144}, "H5": {"Vzz_1e21_V_per_m2": 2.87, "asymmetry": 0.05, "isotope": "2H", "quadrupole_coupling_size_MHz": 0.198, "highest_NQR_line_MHz": 0.151}, "H6": {"Vzz_1e21_V_per_m2": 2.87, "asymmetry": 0.04, "isotope": "2H", "quadrupole_coupling_size_MHz": 0.199, "highest_NQR_line_MHz": 0.151}, "H7": {"Vzz_1e21_V_per_m2": 2.87, "asymmetry": 0.06, "isotope": "2H", "quadrupole_coupling_size_MHz": 0.198, "highest_NQR_line_MHz": 0.152}, "H8": {"Vzz_1e21_V_per_m2": 2.77, "asymmetry": 0.03, "isotope": "2H", "quadrupole_coupling_size_MHz": 0.192, "highest_NQR_line_MHz": 0.145}, "H9": {"Vzz_1e21_V_per_m2": 2.83, "asymmetry": 0.03, "isotope": "2H", "quadrupole_coupling_size_MHz": 0.196, "highest_NQR_line_MHz": 0.148}, "H10": {"Vzz_1e21_V_per_m2": 2.79, "asymmetry": 0.04, "isotope": "2H", "quadrupole_coupling_size_MHz": 0.193, "highest_NQR_line_MHz": 0.147}, "H11": {"Vzz_1e21_V_per_m2": 2.77, "asymmetry": 0.04, "isotope": "2H", "quadrupole_coupling_size_MHz": 0.191, "highest_NQR_line_MHz": 0.145}, "H12": {"Vzz_1e21_V_per_m2": 2.81, "asymmetry": 0.04, "isotope": "2H", "quadrupole_coupling_size_MHz": 0.194, "highest_NQR_line_MHz": 0.147}, "H13": {"Vzz_1e21_V_per_m2": 2.76, "asymmetry": 0.04, "isotope": "2H", "quadrupole_coupling_size_MHz": 0.191, "highest_NQR_line_MHz": 0.145}, "H14": {"Vzz_1e21_V_per_m2": 2.75, "asymmetry": 0.03, "isotope": "2H", "quadrupole_coupling_size_MHz": 0.19, "highest_NQR_line_MHz": 0.144}, "O1": {"Vzz_1e21_V_per_m2": -14.2, "asymmetry": 0.03, "isotope": "17O", "quadrupole_coupling_size_MHz": 8.79, "highest_NQR_line_MHz": 2.64}, "O2": {"Vzz_1e21_V_per_m2": 14.9, "asymmetry": 0.24, "isotope": "17O", "quadrupole_coupling_size_MHz": 9.23, "highest_NQR_line_MHz": 2.74}, "O3": {"Vzz_1e21_V_per_m2": -17.5, "asymmetry": 0.32, "isotope": "17O", "quadrupole_coupling_size_MHz": 10.8, "highest_NQR_line_MHz": 3.19}, "N1": {"Vzz_1e21_V_per_m2": 5.22, "asymmetry": 0.15, "Vzz_axis": "at 89° to its shortest bond (to N)", "isotope": "14N", "quadrupole_coupling_size_MHz": 2.58, "highest_NQR_line_MHz": 2.04}, "N2": {"Vzz_1e21_V_per_m2": 1.11, "asymmetry": 0.96, "Vzz_axis": "at 55° to its shortest bond (to N)", "isotope": "14N", "quadrupole_coupling_size_MHz": 0.548, "highest_NQR_line_MHz": 0.543}, "N3": {"Vzz_1e21_V_per_m2": 10.2, "asymmetry": 0.63, "Vzz_axis": "at 20° to its shortest bond (to N)", "isotope": "14N", "quadrupole_coupling_size_MHz": 5.04, "highest_NQR_line_MHz": 4.58}, "N4": {"Vzz_1e21_V_per_m2": 10.8, "asymmetry": 0.5, "Vzz_axis": "at 18° to its shortest bond (to N)", "isotope": "14N", "quadrupole_coupling_size_MHz": 5.33, "highest_NQR_line_MHz": 4.66}, "N5": {"Vzz_1e21_V_per_m2": -1.37, "asymmetry": 0.75, "Vzz_axis": "at 37° to its shortest bond (to N)", "isotope": "14N", "quadrupole_coupling_size_MHz": 0.678, "highest_NQR_line_MHz": 0.636}, "N6": {"Vzz_1e21_V_per_m2": 5.19, "asymmetry": 0.12, "Vzz_axis": "at 86° to its shortest bond (to N)", "isotope": "14N", "quadrupole_coupling_size_MHz": 2.56, "highest_NQR_line_MHz": 2.0}}}, "ground_state": {"method": "r²SCAN+rVV10", "program": "dft", "energy_above_hull_meV_per_atom": 344, "magnetic_order": "none"}, "notes_on_the_results": {"notes": ["By Löwdin's projections, N1's p orbital along the axis of Vzz holds 1.00 electrons, and the two across it 1.24 each on average; N3's p orbital along the axis of Vzz holds 0.99 electrons, and the two across it 1.44 each on average; N4's p orbital along the axis of Vzz holds 0.98 electrons, and the two across it 1.44 each on average. These counts move charge from anions to cations, so they compare only between sites with like neighbours, and to about 0.03 electron. In our tests such counts followed large changes of a gradient, but not always those of about 10%.", "Where the asymmetry is near 1, Vzz's sign and axis say little.", "The remaining notes are on the crystal's structure and ground state.", "Its volume ends 6% smaller than in the measured structure from which it began. The calculation leaves out thermal and zero-point expansion."]}, "run_times": {"this_property": ["r²SCAN+rVV10 single point with electric field gradients (72 atoms, 60 k-points): 47 s on 16 vCPUs (Intel Xeon).", "r²SCAN+rVV10 single point (72 atoms, 60 k-points): 80 s on 16 vCPUs (Intel Xeon).", "Together these used 34 vCPU-minutes."]}}